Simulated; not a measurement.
{"formula": "Ti5Fe4Ag", "space_group": "P4/mmm", "property": "orbital make-up of the electronic states", "method": {"name": "r²SCAN, with Löwdin's projections of the states", "program": "our DFT code", "known_error": "In our tests on 61 crystals, our DFT code and VASP agreed within 0.05 eV on a centre and 1 point on a share nine times in ten, but another choice of orbitals often changes a share by 10 to 60% of itself, and typically moves a centre by 0.1 eV, or by 0.3 for an early metal's d and 0.7 for a metal's p."}, "notes": ["Our DFT code projects the states on free atoms' orbitals, made orthogonal by Löwdin's method, and our own script averages over energy, so counts and shares are approximate.", "A shell's centre is the mean energy of the middle 80% of its filled states, over all its element's atoms, and its marks are the means around their 10% and 90% points. Its count includes its share of the bonds, so a formally empty shell has one too.", "Energies are from the Fermi level, and states are counted down to −12 eV, or −17 for Ti 3d. A shell may have gaps between its marks, so its centre is a mean and needn't be a level. Weight in a distant band can pull a mark far out, and the centre too.", "Densities of states are of both spins, and are converged to about 5%, except beside narrow peaks and in dips. Those at the Fermi level are averaged over about 0.1 eV, so beside a steep edge they take in its tail.", "The rest of the states lies in shells that aren't named, such as most elements' outer s, or in no orbital, as between the atoms. Most metals' empty p shells aren't projected on, so their neighbours' counts and shares take in part of that weight.", "The remaining notes are on the crystal's structure and ground state.", "r²SCAN puts the magnetic metals Cr, Fe and Co too low in energy beside many of their compounds, so one that has been made can seem unstable, most of all where that element is among its competing phases.", "r²SCAN can give a metal moments that are too large, or that the real one lacks, and can choose the wrong order."], "structure": {"cell": {"a": 2.975, "c": 15.791}, "sites": [["Ti", "1a", 0, 0, 0], ["Ti", "2g", 0, 0, 0.1865], ["Ti", "2g", 0, 0, 0.3733], ["Fe", "2h", 0.5, 0.5, 0.094], ["Fe", "2h", 0.5, 0.5, 0.2845], ["Ag", "1d", 0.5, 0.5, 0.5]], "relaxed_in": "r²SCAN", "starting_structure": "a calculated one from the Alexandria database"}, "values": {"filled_shells": {"Ti 3d": {"electrons_per_atom": 2.9, "centre_eV": -2.07, "lower_mark_eV": -3.9, "upper_mark_eV": -0.6}, "Fe 3d": {"electrons_per_atom": 6.9, "centre_eV": -1.99, "lower_mark_eV": -3.3, "upper_mark_eV": -0.8}, "Ag 4d": {"electrons_per_atom": 9.7, "centre_eV": -5.45, "lower_mark_eV": -6.2, "upper_mark_eV": -4.3}}, "states_at_the_fermi_level_per_eV_per_atom": 0.52, "mean_states_per_eV_per_atom_in_ranges_from_the_fermi_level": {"−1.5 to 0 eV": 1.02, "−0.3 to 0 eV": 0.53, "0 to 0.3 eV": 0.68, "0 to 1.5 eV": 0.97}, "shares_at_the_fermi_level_percent": {"Ti 3d": 47, "Fe 3d": 31, "Ag 4d": 1, "the rest": 21}, "states_at_the_fermi_level_per_eV_per_atom_of_its_element": {"Ti 3d": 0.49, "Fe 3d": 0.41, "Ag 4d": 0.063}}, "ground_state": {"method": "r²SCAN", "program": "our DFT code", "energy_above_hull_meV_per_atom": 36, "magnetic_order": "antiferromagnetic"}, "notes_on_the_results": {"notes": ["Within 1.5 eV of the Fermi level the density of states, per eV and atom and averaged over about 0.1 eV, is highest (1.76) at the lower end of that range. Within 1.5 eV of the Fermi level it is lowest (0.46) at −0.10 eV."]}, "run_times": {"this_property": ["Our DFT code, r²SCAN single point with density of states (20 atoms, 432 k-points, 1,452-point k-mesh for the density of states, spin-polarised): 1.8 min on 16 vCPUs (AMD EPYC)."]}}